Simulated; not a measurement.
{"material": "amorphous Ta₈₁Nb₁₉ oxide", "family": "optical oxide films and glasses", "design": {"base": "Ta", "second": "Nb", "second_percent": 19, "third": null, "third_percent": 0, "fourth": null, "fourth_percent": 0}, "nominal_atomic_percent": {"Nb": 5.43, "O": 71.43, "Ta": 23.14}, "method": "One cell of this glass, which learned potentials quenched from the melt and DFT then relaxed. One cell's values scatter about the glass's. Springs kept the hot anions from pairing. So fast a quench leaves more disorder than a real glass has, and the composition may really crystallise or unmix. VASP then calculated the cells in r²SCAN+rVV10 at one k-point, without spin. A cell counts as relaxed if no force is over 0.15 eV/Å. A learned potential proposes how the ions follow a strain or a field, and directions in which it slides are pinned. That can leave one cell's modulus a fifth too high. The moduli are Voigt's averages, an upper bound. Neighbours are counted within 1.32 times the cation's usual distance to its three nearest anions, and their means are over the cations. The mean bond length averages each kind of bond's median. The formation energy is from the elements' crystals and molecules, whose runs had their own cutoff and k-meshes, with no correction. The electrons' responses are plain r²SCAN's. The spectrum is of independent electrons on a finer mesh, with the empty bands raised by HSE06's shift. Tauc's line is fitted where α is 30,000 to 200,000 per cm, and no gap is given where it ends well below the cells' lowest transitions. The index is at 633 nm, from ε∞ in a finite field, with that spectrum's dispersion.", "check_against_measurements": {"summary": "Against measurements on dense films and bulk glasses of oxides and oxynitrides, this method's mean error, and its root-mean-square error in a change, were: density 1% low and 5% (45 cases); Young's modulus 18% low and 21% (29 cases); index 1% high and 3% (34 cases); dielectric constant κ 3% low and 37% (76 cases); Tauc gap 13% low and 23% (31 cases, and 1 with no value). Over amorphous materials of all sorts, they were 1% high and 2% for 50 bond lengths, and 1% high and 13% for 53 coordination numbers. No formation energy or thermal conductivity was compared.", "properties": {"density": {"bar": "met", "least_change_taken_as_resolved": "12%"}, "Young's modulus": {"bar": "missed, with an error in a change of 21% (23% among films), against a bar of 11% and 64% for predicting no change", "least_change_taken_as_resolved": "26%"}, "refractive index": {"bar": "missed, with an error in a change of 4.1% among films, against a bar of 3.5% and 19% for predicting no change", "least_change_taken_as_resolved": "7%"}, "dielectric constant κ": {"bar": "missed, with an error in a change of 37% (45% among films), against a bar of 15% and 90% for predicting no change", "least_change_taken_as_resolved": "57%"}, "Tauc gap": {"bar": "missed, with an error in a change of 23%, against a bar of 9% and 39% for predicting no change", "least_change_taken_as_resolved": "26%"}, "mean bond length": {"bar": "missed, with an error in a change of 2.7% among films, against a bar of 2% and 22% for predicting no change", "least_change_taken_as_resolved": "4%"}, "mean coordination number": {"bar": "missed, with an error in a change of 13% (15% among films), against a bar of 10% and 69% for predicting no change", "least_change_taken_as_resolved": "17%"}}}, "atoms_in_the_cell": {"Nb": 5, "O": 70, "Ta": 23}, "density_g_per_cm3": 6.417, "youngs_modulus_gpa": 89.015, "mean_coordination": 5.536, "mean_bond_length_angstrom": 1.957, "formation_energy_ev_per_atom": -2.986, "bulk_modulus_gpa": 69.162, "shear_modulus_gpa": 34.623, "failures": [], "structure_from_the_learned_potential": {"cubic_cell_side_angstrom": 11.421, "positions_angstrom": {"Nb": [[9.5, 10.407, 0.171], [5.685, 7.941, 8.561], [2.011, 8.186, 7.408], [6.785, 8.397, 5.051], [11.166, 5.759, 7.831]], "O": [[10.641, 2.833, 5.226], [10.039, 10.031, 1.904], [7.963, 1.937, 4.676], [7.473, 1.126, 10.077], [6.093, 7.683, 6.569], [3.654, 4.957, 4.71], [9.31, 1.53, 7.171], [7.832, 9.697, 0.265], [0.85, 0.629, 7.842], [9.82, 7.028, 8.383], [9.81, 0.059, 9.636], [10.785, 4.789, 9.389], [6.461, 4.79, 2.469], [5.524, 2.29, 2.961], [1.702, 9.503, 0.511], [1.016, 5.063, 4.847], [6.576, 7.515, 1.352], [6.319, 0.224, 1.045], [5.212, 10.733, 3.091], [8.581, 8.394, 5.961], [1.93, 2.365, 5.831], [5.124, 1.45, 5.425], [6.053, 10.165, 5.501], [6.363, 3.94, 5.309], [1.024, 0.213, 10.655], [2.571, 7.33, 5.568], [6.426, 3.523, 8.366], [4.024, 3.633, 6.982], [10.987, 3.732, 2.797], [8.168, 5.301, 10.224], [9.268, 10.832, 4.839], [5.257, 5.562, 11.159], [2.918, 0.249, 4.517], [9.084, 6.018, 1.269], [5.104, 7.794, 4.167], [5.195, 8.107, 10.336], [10.572, 6.425, 3.857], [7.287, 9.367, 3.166], [10.795, 9.344, 10.655], [11.384, 8.922, 4.358], [9.201, 0.886, 0.605], [10.199, 5.076, 6.411], [8.052, 10.415, 7.79], [10.619, 9.675, 7.891], [10.15, 1.108, 3.217], [5.376, 9.921, 8.201], [5.803, 6.033, 8.7], [0.354, 7.287, 6.534], [8.625, 4.5, 3.854], [1.605, 9.431, 9.182], [7.547, 8.231, 8.842], [1.959, 7.249, 3.17], [1.86, 9.846, 6.524], [8.14, 2.604, 1.995], [11.282, 6.729, 11.287], [6.504, 1.142, 7.522], [4.11, 6.263, 2.138], [4.61, 8.967, 1.299], [10.107, 3.639, 0.268], [2.709, 7.193, 11.227], [0.152, 0.247, 5.176], [3.547, 0.318, 7.155], [3.684, 7.841, 7.954], [1.498, 4.864, 7.454], [0.977, 10.887, 2.698], [3.293, 0.718, 1.749], [1.085, 7.126, 8.919], [7.679, 6.966, 4.024], [6.386, 3.178, 11.219], [0.548, 1.553, 1.238]], "Ta": [[9.606, 1.282, 5.266], [7.566, 6.275, 2.336], [6.427, 4.702, 9.899], [5.314, 11.184, 6.877], [1.848, 0.364, 6.138], [4.333, 0.814, 3.409], [10.391, 2.32, 1.75], [6.306, 9.703, 1.687], [9.923, 5.34, 11.039], [1.702, 11.341, 1.06], [7.045, 3.284, 3.566], [3.653, 6.67, 3.927], [10.41, 4.588, 4.464], [0.264, 10.84, 9.101], [7.284, 1.675, 0.464], [9.053, 8.62, 7.716], [10.758, 10.521, 3.671], [0.705, 7.193, 4.586], [4.486, 7.166, 0.48], [1.105, 8.056, 10.686], [8.33, 0.625, 8.474], [5.671, 2.9, 6.667], [2.365, 4.139, 5.982]]}}, "structure_relaxed_by_dft": {"cubic_cell_side_angstrom": 11.414, "positions_angstrom": {"Nb": [[9.482, 10.392, 0.145], [5.669, 7.936, 8.559], [1.997, 8.177, 7.413], [6.78, 8.393, 5.046], [11.15, 5.759, 7.838]], "O": [[10.653, 2.84, 5.205], [10.015, 10.022, 1.893], [7.986, 1.961, 4.704], [7.469, 1.104, 10.1], [6.091, 7.673, 6.56], [3.648, 4.933, 4.682], [9.335, 1.556, 7.201], [7.827, 9.652, 0.244], [0.868, 0.644, 7.842], [9.815, 7.031, 8.388], [9.811, 0.06, 9.632], [10.778, 4.761, 9.373], [6.438, 4.776, 2.471], [5.572, 2.251, 2.923], [1.667, 9.485, 0.536], [1.006, 5.065, 4.809], [6.563, 7.497, 1.374], [6.322, 0.192, 1.047], [5.203, 10.695, 3.089], [8.583, 8.398, 5.953], [1.922, 2.368, 5.817], [5.138, 1.456, 5.407], [6.044, 10.157, 5.5], [6.345, 3.959, 5.302], [1.001, 0.188, 10.668], [2.567, 7.297, 5.577], [6.433, 3.51, 8.359], [4.013, 3.639, 6.979], [10.964, 3.743, 2.778], [8.167, 5.3, 10.201], [9.243, 10.829, 4.849], [5.277, 5.564, 11.159], [2.927, 0.242, 4.514], [9.078, 6.004, 1.257], [5.098, 7.793, 4.157], [5.207, 8.107, 10.34], [10.544, 6.443, 3.851], [7.304, 9.37, 3.159], [10.768, 9.318, 10.636], [11.391, 8.944, 4.347], [9.188, 0.88, 0.613], [10.189, 5.084, 6.394], [8.07, 10.431, 7.771], [10.631, 9.664, 7.891], [10.151, 1.103, 3.224], [5.376, 9.926, 8.197], [5.797, 6.028, 8.693], [0.345, 7.298, 6.521], [8.608, 4.533, 3.824], [1.611, 9.418, 9.192], [7.536, 8.236, 8.83], [1.961, 7.282, 3.168], [1.873, 9.839, 6.524], [8.168, 2.606, 2.013], [11.282, 6.708, 11.275], [6.515, 1.15, 7.511], [4.098, 6.243, 2.137], [4.584, 8.95, 1.316], [10.081, 3.612, 0.246], [2.715, 7.186, 11.202], [0.136, 0.255, 5.205], [3.548, 0.348, 7.153], [3.681, 7.835, 7.956], [1.491, 4.883, 7.422], [0.973, 10.911, 2.728], [3.306, 0.715, 1.746], [1.074, 7.113, 8.904], [7.675, 6.97, 4.026], [6.404, 3.172, 11.216], [0.544, 1.549, 1.238]], "Ta": [[9.632, 1.281, 5.3], [7.569, 6.243, 2.351], [6.425, 4.698, 9.894], [5.316, 11.187, 6.873], [1.857, 0.365, 6.127], [4.352, 0.803, 3.401], [10.366, 2.319, 1.742], [6.307, 9.671, 1.679], [9.919, 5.332, 11.03], [1.698, 11.338, 1.086], [7.057, 3.285, 3.584], [3.641, 6.669, 3.924], [10.417, 4.601, 4.454], [0.268, 10.842, 9.095], [7.278, 1.668, 0.497], [9.044, 8.629, 7.71], [10.71, 10.527, 3.652], [0.693, 7.208, 4.578], [4.486, 7.16, 0.492], [1.107, 8.06, 10.69], [8.318, 0.649, 8.483], [5.665, 2.907, 6.663], [2.369, 4.145, 5.964]]}}, "run_times": ["melt and quench on the learned potential PET-MAD-S 1.6 (with VASP's single points, to correct its pressure), 6 runs (98 atoms): 6,843 to 9,165 s each on 4 vCPUs (AMD EPYC).", "r²SCAN+rVV10 relaxation in VASP, 6 runs (98 atoms): 529 to 1,696 s each on 16 vCPUs (AMD EPYC, Intel Xeon).", "r²SCAN response to a field in VASP, 4 runs (98 atoms): 1,409 to 3,408 s each on 16 vCPUs (AMD EPYC, Intel Xeon).", "r²SCAN+rVV10 force constants in VASP, 4 runs (98 atoms): 798 to 2,460 s each on 16 vCPUs (AMD EPYC, Intel Xeon).", "r²SCAN+rVV10 elastic constants in VASP, 6 runs (98 atoms): 886 to 1,674 s each on 16 vCPUs (AMD EPYC, Intel Xeon).", "HSE06 levels in VASP, 4 runs (98 atoms): 266 to 953 s each on 16 vCPUs (AMD EPYC, Intel Xeon).", "r²SCAN optical spectrum in VASP, 4 runs (98 atoms): 605 to 1,630 s each on 16 vCPUs (AMD EPYC, Intel Xeon).", "r²SCAN response to a field in VASP (again, by damped steps, as the Born charges had missed their sum rule) (98 atoms): 4,775 s on 16 vCPUs (AMD EPYC)."]}